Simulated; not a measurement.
{"guest": "Zn", "face": "IrSi(011)", "about": "Zn in place of Si, from the face inwards. That bears on whether it gathers at the face of a growing film of IrSi, or is buried in it. The face was cut from the crystal with a = 5.56, b = 3.29, c = 6.27 Å, with Si outermost.", "method": "Plane-wave PAW DFT in VASP 6.6.1, with its usual datasets at 450 eV. rev-vdW-DF2 made the structures, from the proposals of the learned potential PET-MAD. RPBE, BEEF-vdW and r²SCAN+rVV10 are single points on those, with all lengths scaled to each one's own lattice. The face is an ideal one, in a small cell with no other defect, and energies are electronic unless they say otherwise. The slab is Ir32Si32, 10.3 Å thick with its lowest 20 atoms held, in a cell of 0.79 nm² by 24.1 Å. Its k-mesh is 3×3 for structures and 4×4 shifted for energies, which are extrapolated from a Gaussian smearing of 0.2 eV, and have a dipole correction. The slab's runs have no spin, and each state was tested for a magnet from one start in rev-vdW-DF2. Against rev-vdW-DF2's, lengths are +0.6% in RPBE, +0.3% in BEEF-vdW, -0.5% in r²SCAN+rVV10. The guest is counted from solid Zn, and the atom that it replaces from solid Si, which needn't be in equilibrium with this compound.", "search": "One Si atom was replaced in each of 4 of its planes. At each site, PET-MAD relaxed 32 starts up to 1.5 Å off the site, and DFT the lowest one or two that stayed within 2.4 Å of it and left the other atoms on theirs. Any structure in which whole planes of the film had slid was set aside, even if lower, since these values are for the unfaulted film. The guest may be lower between the atoms, on top of the face, or where a neighbour has filled the site, none of which is sought here, and nor is any barrier.", "known_errors": ["Our check against measurements, mostly quoted ones, had only lone atoms in pure metals, with no halogen and only two on a lattice site. It added the interstitials' zero-point energies. For the deepest H's energy against the enthalpy of solution in the bulk, in 14 cases (H), rev-vdW-DF2 was off by a mean 0.11 eV (24% of their mean size), and by 21% in the changes between them, which met our mark. The first figure is 42% in RPBE, 52% in BEEF-vdW and 23% in r²SCAN+rVV10. For the face's state against the deepest, beside the enthalpy of segregation, in 15 cases (C, S, Si and H), rev-vdW-DF2 was off by a mean 0.29 eV (23% of their mean size), and by 56% in the changes between them, which missed our mark. The first figure is 25% in RPBE, 25% in BEEF-vdW and 30% in r²SCAN+rVV10. Those on a lattice site were off by 0.70 eV (50%) and 0.75 eV (79%), against measurements that we had marked beforehand as weak.", "In random samples, the differences between a case's states and tops moved by a mean 0.01 eV (1% of their mean size) and at most 0.10 eV, in 174 cases, with two more k-points each way in rev-vdW-DF2. Lone atoms' formation energies then moved by a mean 0.01 eV (1% of their mean size) and at most 0.14 eV, in 171 cases. The Bader charges' grid wasn't tested.", "Our DFT code, a second code with its own datasets, differed on the energies between states and tops by a mean 0.02 eV (1% of their mean size) and at most 0.14 eV, in 122 cases, and in r²SCAN+rVV10 by a mean 0.02 eV (1% of their mean size) and at most 0.15 eV, in 122 cases. It didn't repeat the formation energies.", "On lattice sites, a larger slab moved those differences in rev-vdW-DF2 by a mean 0.11 eV (13% of their mean size) and at most 0.53 eV, in 18 cases, and the formation energies by a mean 0.09 eV (5% of their mean size) and at most 0.59 eV, in 20 cases.", "Between the atoms, a larger slab moved those differences in rev-vdW-DF2 by a mean 0.08 eV (4% of their mean size) and at most 0.37 eV, in 9 cases, and the formation energies by a mean 0.05 eV (4% of their mean size) and at most 0.20 eV, in 9 cases.", "With three times the starts, on the same potential, 1 of 119 states and 1 of 15 tops were new or over 0.05 eV lower."], "sites": [{"site_under_the_outermost_atoms_Å": 0.0, "the_guest_lies": "in the site", "formation_energy_eV": {"rev-vdW-DF2": 0.85, "RPBE": 0.85, "BEEF-vdW": 0.74, "r²SCAN+rVV10": 0.94, "range": "0.20 eV, 24% of their mean size", "signs": "agree"}, "energy_over_that_at_4.5_Å_eV": {"rev-vdW-DF2": -0.81, "RPBE": -0.87, "BEEF-vdW": -0.94, "r²SCAN+rVV10": -0.81, "range": "0.13 eV, 15% of their mean size", "signs": "agree"}, "in_rev-vdW-DF2": {"move_off_the_site_Å": 0.27, "height_over_the_clean_face's_outermost_atoms_Å": 0.24, "nearest_neighbours_Å": {"Ir": [2.55, 2.57, 2.58, 2.61], "Si": [2.65]}, "bader_charge_e": 0.4, "largest_move_of_a_film_atom_Å": 0.22, "it_and_its_neighbours_Å": "Zn 0.00 0.00 0.24; Ir 2.33 0.45 -0.72; Ir -2.37 0.41 -0.65; Ir -0.23 2.27 -0.96; Ir 1.03 -2.06 -1.00; Si -1.31 -1.59 -1.43"}}, {"site_under_the_outermost_atoms_Å": 1.5, "the_guest_lies": "in the site", "formation_energy_eV": {"rev-vdW-DF2": 1.7, "RPBE": 1.75, "BEEF-vdW": 1.71, "r²SCAN+rVV10": 1.83, "range": "0.13 eV, 7% of their mean size", "signs": "agree"}, "energy_over_that_at_4.5_Å_eV": {"rev-vdW-DF2": 0.04, "RPBE": 0.02, "BEEF-vdW": 0.03, "r²SCAN+rVV10": 0.08, "range": "0.06 eV, of values near zero", "signs": "too near zero to tell"}, "in_rev-vdW-DF2": {"move_off_the_site_Å": 0.16, "height_over_the_clean_face's_outermost_atoms_Å": -1.64, "nearest_neighbours_Å": {"Ir": [2.54, 2.55, 2.55, 2.56, 2.59, 2.59], "Si": [2.58, 2.9]}, "bader_charge_e": 0.41, "largest_move_of_a_film_atom_Å": 0.2, "it_and_its_neighbours_Å": "Zn 0.00 0.00 -1.64; Ir -0.15 2.37 -0.76; Ir -0.52 -1.09 -3.88; Ir 2.25 0.33 -0.47; Ir 0.93 -2.22 -0.74; Si -1.26 -1.60 -0.06; Ir -2.29 0.47 -0.54; Ir 0.82 1.47 -3.61; Si -2.65 -0.60 -2.64"}}, {"site_under_the_outermost_atoms_Å": 2.7, "the_guest_lies": "in the site", "formation_energy_eV": {"rev-vdW-DF2": 1.64, "RPBE": 1.64, "BEEF-vdW": 1.6, "r²SCAN+rVV10": 1.72, "range": "0.12 eV, 7% of their mean size", "signs": "agree"}, "energy_over_that_at_4.5_Å_eV": {"rev-vdW-DF2": -0.02, "RPBE": -0.08, "BEEF-vdW": -0.08, "r²SCAN+rVV10": -0.04, "range": "0.06 eV, of values near zero", "signs": "too near zero to tell"}, "in_rev-vdW-DF2": {"move_off_the_site_Å": 0.14, "height_over_the_clean_face's_outermost_atoms_Å": -2.57, "nearest_neighbours_Å": {"Ir": [2.52, 2.57, 2.58, 2.61, 2.63, 2.63], "Si": [2.77, 2.89]}, "bader_charge_e": 0.49, "largest_move_of_a_film_atom_Å": 0.25, "it_and_its_neighbours_Å": "Zn 0.00 0.00 -2.57; Ir 0.48 1.08 -0.34; Ir 0.19 -2.39 -3.49; Ir -0.93 2.16 -3.62; Ir -0.84 -1.49 -0.59; Ir -2.27 -0.41 -3.85; Ir 2.32 -0.49 -3.73; Si 1.29 1.59 -4.44; Si 2.62 0.61 -1.53"}}, {"site_under_the_outermost_atoms_Å": 4.5, "the_guest_lies": "in the site", "formation_energy_eV": {"rev-vdW-DF2": 1.66, "RPBE": 1.73, "BEEF-vdW": 1.68, "r²SCAN+rVV10": 1.76, "range": "0.10 eV, 6% of their mean size", "signs": "agree"}, "in_rev-vdW-DF2": {"move_off_the_site_Å": 0.12, "height_over_the_clean_face's_outermost_atoms_Å": -4.5, "nearest_neighbours_Å": {"Ir": [2.5, 2.53, 2.55, 2.55, 2.58, 2.59], "Si": [2.7, 2.71]}, "bader_charge_e": 0.41, "largest_move_of_a_film_atom_Å": 0.17, "it_and_its_neighbours_Å": "Zn 0.00 0.00 -4.50; Ir -0.15 2.35 -3.66; Ir 0.96 -2.22 -3.76; Ir -0.19 -1.33 -6.67; Ir -2.30 0.43 -3.48; Ir 1.11 1.23 -6.47; Ir 2.35 0.29 -3.45; Si -2.34 -0.82 -5.57; Si -1.22 -1.69 -2.77"}}], "run_times": ["rev-vdW-DF2 single points on a crystal at several volumes in VASP, 3 runs (2 to 8 atoms): 395 to 931 s each on 16 vCPUs (AMD EPYC).", "RPBE single points on a crystal at several volumes in VASP, 3 runs (2 to 8 atoms): 23 to 225 s each on 16 vCPUs (AMD EPYC).", "BEEF-vdW single points on a crystal at several volumes in VASP, 3 runs (2 to 8 atoms): 263 to 875 s each on 16 vCPUs (AMD EPYC, Intel Xeon).", "r²SCAN+rVV10 single points on a crystal at several volumes in VASP, 3 runs (2 to 8 atoms): 166 to 589 s each on 16 vCPUs (AMD EPYC).", "a search with the learned potential PET-MAD, 5 runs (64 atoms): 55 to 90 s each on 16 vCPUs (AMD EPYC, Intel Xeon).", "rev-vdW-DF2 relaxation of a slab in VASP, with the learned potential PET-MAD choosing the steps, 8 runs (64 atoms): 734 to 1,583 s each on 16 vCPUs (AMD EPYC, Intel Xeon).", "rev-vdW-DF2 single point on a slab in VASP, with Bader's charges by critic2, 5 runs (64 atoms): 367 to 665 s each on 16 vCPUs (AMD EPYC, Intel Xeon).", "RPBE, BEEF-vdW and r²SCAN+rVV10 single points on a slab in VASP, 5 runs (64 atoms): 1,812 to 2,595 s each on 16 vCPUs (AMD EPYC, Intel Xeon).", "rev-vdW-DF2 test for spin in VASP, 5 runs (64 atoms): 879 to 2,063 s each on 16 vCPUs (AMD EPYC, Intel Xeon)."]}